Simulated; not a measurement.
{"what": "The passage of one Se atom through graphene with a six-atom hole (one ring) whose 6 rim atoms each carry one H.", "series": ["Non-metal atoms through graphene with a six-atom hole (one ring) whose 6 rim atoms each carry one H (the atom changes)", "Se atoms through openings in graphene (the opening changes)", "Se atoms through sheets with a six-atom hole (one ring) whose 6 rim atoms each carry one H (the sheet changes)"], "method": "Plane-wave PAW DFT in VASP 6.6.1, with Gaussian smearing of 0.05 eV, and a correction of the energy for the cell's dipole. Structures, and every value that names no other method, are from r²SCAN+rVV10 on a shifted 2×2 k-mesh, at its own lattice constant. Structures, paths and vibrations are on quicker settings (450 eV, coarser grids and softer datasets), and the values under energies are single points at 500 eV. At each minimum and top the next lower total moment was tried too. So was the next higher, if the free guest and the empty sheet have that much, if moments were opposed, or if the gap for turning a spin was under 1.2 eV. Where a low-lying state had two or more unpaired electrons on separate atoms, one start with those opposed was tried as well. The values of HSE06+D3(BJ), rev-vdW-DF2, RPBE+D3(0) are single points at those structures, from r²SCAN+rVV10's lowest spin state and any of another total within 0.4 eV, and not their own minima or saddles. D3 is added by the library dftd3, with no three-body term. Each value under energies includes the change that r²SCAN+rVV10 gave on a shifted 4×4 k-mesh. The periodic cell is neutral, with one guest, and the sheet free-standing, with no substrate or field. Spin is collinear, with no spin–orbit coupling. Energies are static, with no zero-point or thermal terms, except where they say so.", "search": "The learned potential PET-MAD-S 1.6 proposed the structures: it dropped the atom on up to ten spots of each face (or of one, where they're alike) and put it at 16 random places in the sheet, all within 3.4 Å of the defect's middle, and relaxed 7 ways through, of which 1 had its minima relaxed in DFT. The minima and tops given here were then relaxed in r²SCAN+rVV10, with every atom free and the cell fixed, by our own optimiser. A hop's images were roughly relaxed across it, each with a spring to its proposed place, and its saddle was then converged with no spring. A saddle's order was tested only in the guest's own vibrations. The atom was also dropped into the widest channel in r²SCAN+rVV10 itself, and straight over the potential's best landing if that lay within the sheet and no other drop had reached it. The potential disfavours an unbonded atom, so DFT also tried it in the widest straight channel, which promised no lower way. The path is the lowest over all those hops, which may be joined through copies by symmetry. Hops that looked far lower than the highest weren't climbed. No path was tried on which the atom stays behind in place of one of the sheet's, or carries one away, so a lower route may exist.", "lab_check": "This kind missed its only measured barrier: r²SCAN+rVV10 gives 4.2 eV for H through flat graphene, four times the 1.0 eV that one lab infers for it (Sun et al., arXiv:1912.09220), perhaps of another process. H's binding to graphene is within 3% of a value inferred from its lifetime on graphite, and Si's bond in graphene's vacancy within 4% of its imaged length. Six of seven observed sites or moments are right. The exception is H on h-BN, which is seen on B in a thin film, and here rests unbonded. Nothing is checked for the chalcogenides, or for a barrier at a defect.", "known_errors": "The search can miss a lower path or minimum. Two random cases that were searched again, harder and from another seed, gave the same within 1 meV, which is too few to say how often. The cell's size is still untested for atoms. The other functionals are at the main one's lattice constant, so part of their spread is strain. In graphene and h-BN, RPBE gains about 0.8 eV for each Å by which the sheet's bonds lengthen in all, which can be most of a low barrier, and rev-vdW-DF2 a third of that. ", "definitions": "A minimum counts if the guest has pulled none of the sheet's atoms from its place and lies within 4.2 Å of the defect's axis, or else only where no other was found. A landing is the lowest such one that an atom dropped from that side relaxed into, which can lie within the sheet, or any lower one on the paths at over 0.5 Å from the middle on that side, if the way from there has the same top. A barrier is the path's top over that landing, so it leaves out the energy to get away again afterwards. The binding energy is the free atom's and the empty sheet's, less that of the deepest minimum that counts, which needn't lie on the path. A height is over the sheet's middle plane, as that lies about the atom. ", "empty_sheet": {"cell": "C66H6", "lattice_constant_A": 2.456, "faces_are_alike": true, "widest_straight_channel_radius_to_the_nuclei_A": 1.81, "buckling_A": 0.01, "cell_moment_muB": 0, "about": "It was relaxed from the lowest form that an earlier search, in our DFT code, had found from starts near the plain cut. One whose atoms have hopped to other sites could be lower.", "largest_move_as_the_opening_relaxed_A": 0.12}, "free_atom_moment_muB": {"r²SCAN+rVV10": 2.0, "HSE06+D3(BJ)": 2.0, "rev-vdW-DF2": 2.0, "RPBE+D3(0)": 2.0}, "outcome": "In r²SCAN+rVV10 the top lies 0.3 eV over the free atom, so a landed atom leaves the sheet more easily than it passes, unless leaving has as high a barrier, which wasn't calculated.", "energies": {"barrier_from_above_eV": {"r²SCAN+rVV10": 1.23, "HSE06+D3(BJ)": 1.39, "rev-vdW-DF2": 1.09, "RPBE+D3(0)": 1.02}, "binding_energy_eV": {"r²SCAN+rVV10": 0.95, "HSE06+D3(BJ)": 0.9, "rev-vdW-DF2": 1.18, "RPBE+D3(0)": 0.94}, "top_over_the_free_atom_eV": {"r²SCAN+rVV10": 0.28, "HSE06+D3(BJ)": 0.5, "rev-vdW-DF2": -0.09, "RPBE+D3(0)": 0.07}, "deepest_minimum_over_an_adatom_on_the_perfect_sheet_eV": {"r²SCAN+rVV10": -0.74, "HSE06+D3(BJ)": -0.67, "rev-vdW-DF2": -0.93, "RPBE+D3(0)": -0.72}, "top_over_an_adatom_on_the_perfect_sheet_eV": {"r²SCAN+rVV10": 0.48, "HSE06+D3(BJ)": 0.72, "rev-vdW-DF2": 0.16, "RPBE+D3(0)": 0.3}}, "agreement": {"barrier_from_above": "The 4 functionals span 0.37 eV (30% of r²SCAN+rVV10's value), and agree on the sign.", "binding_energy": "The 4 functionals span 0.28 eV (29% of r²SCAN+rVV10's value), and agree on the sign.", "top_over_the_free_atom": "The 4 functionals span 0.59 eV (211% of r²SCAN+rVV10's value), and differ in sign.", "note": "At the top the sheet's bonds are 0.38 Å longer in all than at the landing. By a fit across our cases, that alone lowers RPBE+D3(0)'s value by about 0.3 eV, as the sheet isn't at its own lattice constant, so the spread here isn't that of the fully relaxed methods."}, "the_guest's_vibrations_per_cm": {"about": "Harmonic, and negative where imaginary. The sheet is held still, so the top's lowest, which is taken as the one along the path, can be real. Those under about 100, or 200 for H, are within the noise.", "at_the_landing_from_above": [94, 110, 225], "at_the_top": [71, 143, 237]}, "what_zero_point_energy_would_add_to_the_barrier_eV": 0.0, "rates": {"about": "Passages a second of an atom at the upper landing, by harmonic transition-state theory with no tunnelling: the prefactor times exp(−barrier/kT). The prefactor has only the guest's own vibrations and zero-point energy, with the sheet held still and soft or imaginary modes taken as at least 50 cm⁻¹, so it's rough, by a factor of ten or more. It leaves out getting away on the far side, and the atom's leaving, pairing or etching the sheet by easier ways.", "at_25_C": {"log10_of_the_prefactor_per_s": 12.3, "log10_of_the_rate_per_s": {"r²SCAN+rVV10": -8.5, "HSE06+D3(BJ)": -11.2, "rev-vdW-DF2": -6.1, "RPBE+D3(0)": -4.9}, "spread_in_decades": 6.3}, "at_400_C": {"log10_of_the_prefactor_per_s": 12.3, "log10_of_the_rate_per_s": {"r²SCAN+rVV10": 3.1, "HSE06+D3(BJ)": 1.9, "rev-vdW-DF2": 4.2, "RPBE+D3(0)": 4.7}, "spread_in_decades": 2.8}}, "landing_from_above": {"height_A": 2.09, "nearest_neighbours_A": {"C": [2.01, 2.15]}, "moment_in_the_guest's_paw_sphere_muB": 0.0, "guest_bader_charge_e": -0.05, "largest_move_of_a_sheet_atom_A": 0.49, "cell_moment_muB": 0}, "top_of_the_path": {"height_A": 0.75, "nearest_neighbours_A": {"C": [1.98]}, "moment_in_the_guest's_paw_sphere_muB": 0.0, "guest_bader_charge_e": -0.11, "largest_move_of_a_sheet_atom_A": 1.79, "cell_moment_muB": 0, "energy_of_deforming_the_sheet_alone_eV": 3.05}, "held_in_the_widest_channel": {"about": "In r²SCAN+rVV10 on the quicker settings, with the atom held at the height at which that is narrowest, and all else roughly relaxed on a spring. It needn't be a minimum or a saddle.", "over_the_free_atom_eV": 2.3}, "path": {"about": "From above to below, in r²SCAN+rVV10 on the quicker settings and the coarser mesh. Energies count from the landing from above, and the images' include the smearing's entropy. Images are only roughly relaxed, on springs, and can lie a few per cent over a saddle. Of two humps in a hop that mirror each other only one was climbed.", "steps": [{"minimum_eV": 0.0, "height_A": 2.09, "nearest_neighbours_A": {"C": [2.01, 2.15]}}, {"hop": "it gave no reliable top, but its images lie well under the highest hop's", "highest_image_eV": 0.34}, {"minimum_eV": 0.22, "height_A": 1.16, "nearest_neighbours_A": {"C": [2.06, 2.07]}}, {"hop": "a copy of another by symmetry", "top_eV": 1.21, "images_height_A": [1.16, 1.53, 1.77, 1.73, 1.42, 1.12, 0.79, 0.75, 0.69, 0.89, 0.6, 0.17, -0.3, -0.69, -0.43, 0.02], "images_eV": [0.22, 0.41, 0.17, 0.25, 0.34, 0.23, 0.73, 1.21, 0.61, 0.66, 0.6, 0.58, 0.59, 0.61, 0.6, 0.58], "images_cell_moment_muB": [0.0, 0.0, 0.0, 0.0, 0.0, 0.0, 0.0, 0.0, 0.0, 0.0, 0.0, 0.0, 0.0, 0.0, 0.0, 0.0], "its_dips_relaxed": [{"minimum_eV": 0.58, "height_A": 0.04, "nearest_neighbours_A": {"C": [2.02, 2.02]}}, {"minimum_eV": 0.22, "height_A": 1.16, "nearest_neighbours_A": {"C": [2.06, 2.07]}}]}, {"minimum_eV": 0.58, "height_A": -0.02, "nearest_neighbours_A": {"C": [2.02, 2.02]}}, {"hop": "climbed", "top_eV": 1.21, "images_height_A": [-0.02, 0.43, 0.69, 0.3, -0.17, -0.6, -0.89, -0.69, -0.75, -0.79, -1.12, -1.42, -1.73, -1.77, -1.53, -1.16], "images_eV": [0.58, 0.6, 0.61, 0.59, 0.58, 0.6, 0.66, 0.61, 1.21, 0.73, 0.23, 0.34, 0.25, 0.17, 0.41, 0.22], "images_cell_moment_muB": [0.0, 0.0, 0.0, 0.0, 0.0, 0.0, 0.0, 0.0, 0.0, 0.0, 0.0, 0.0, 0.0, 0.0, 0.0, 0.0], "its_dips_relaxed": [{"minimum_eV": 0.58, "height_A": -0.04, "nearest_neighbours_A": {"C": [2.02, 2.02]}}, {"minimum_eV": 0.22, "height_A": -1.16, "nearest_neighbours_A": {"C": [2.06, 2.07]}}]}, {"minimum_eV": 0.22, "height_A": -1.16, "nearest_neighbours_A": {"C": [2.06, 2.07]}}, {"hop": "it gave no reliable top, but its images lie well under the highest hop's", "highest_image_eV": 0.34}, {"minimum_eV": 0.0, "height_A": -2.09, "nearest_neighbours_A": {"C": [2.01, 2.15]}}], "crosses_this_far_from_the_axis_A": 1.1}, "structures": {"about": "Cartesian positions in Å, from r²SCAN+rVV10, of the guest and then of 24 of the sheet's atoms about its way.", "cell": [[14.737, 0.0, 0.0], [-7.368, 12.762, 0.0], [0.0, 0.0, 14.0]], "empty": ["C -1.22 3.56 0.00", "C 0.00 2.89 0.00", "C 2.47 -2.83 0.00", "C 2.50 -1.45 0.00", "C 2.50 1.45 0.00", "C 3.69 0.72 0.00", "C 1.22 3.56 0.00", "C 2.47 2.83 0.00", "C 3.69 -0.72 0.00", "C -3.69 0.72 0.00", "C -2.47 -2.83 0.00", "C -1.22 -3.56 0.00", "C -3.69 -0.72 0.00", "C -2.50 -1.45 0.00", "C -2.50 1.45 0.00", "C -2.47 2.83 0.00", "C 0.00 -2.89 0.00", "C 1.22 -3.56 0.00", "H -1.57 -0.91 0.00", "H -1.57 0.91 0.00", "H 0.00 1.81 0.00", "H 1.57 0.91 0.00", "H 1.57 -0.91 0.00", "H 0.00 -1.81 0.00"], "landing_from_above": ["Se -2.26 1.97 2.40", "C -1.20 3.57 0.16", "C 0.00 2.89 0.07", "C 2.47 -2.83 -0.09", "C 2.50 -1.44 -0.14", "C 2.51 1.45 -0.19", "C 3.69 0.73 -0.17", "C 1.22 3.56 -0.08", "C 2.47 2.84 -0.14", "C 3.69 -0.72 -0.16", "C -3.72 0.69 0.24", "C -2.47 -2.83 0.07", "C -1.22 -3.55 0.03", "C -3.70 -0.72 0.15", "C -2.51 -1.45 0.22", "C -2.47 1.40 0.48", "C -2.45 2.86 0.45", "C 0.00 -2.89 -0.01", "C 1.22 -3.55 -0.04", "H -1.59 -0.92 0.39", "H -1.58 0.91 0.12", "H 0.01 1.82 0.21", "H 1.57 0.92 -0.26", "H 1.57 -0.91 -0.15", "H -0.01 -1.81 -0.04"], "top_of_the_path": ["Se -0.86 0.59 0.69", "C -1.22 3.57 -0.39", "C 0.01 2.92 -0.64", "C 2.48 -2.82 0.16", "C 2.50 -1.44 0.04", "C 2.52 1.45 -0.37", "C 3.69 0.72 -0.21", "C 1.24 3.57 -0.43", "C 2.49 2.84 -0.38", "C 3.69 -0.72 -0.07", "C -3.68 0.68 0.15", "C -2.45 -2.85 0.47", "C -1.21 -3.57 0.44", "C -3.70 -0.70 0.42", "C -2.54 -1.46 0.83", "C -2.41 1.35 -0.28", "C -2.43 2.86 -0.25", "C 0.02 -2.90 0.47", "C 1.23 -3.55 0.29", "H -2.02 -1.15 1.72", "H -2.24 1.04 -1.32", "H 0.01 1.95 -1.12", "H 1.58 0.92 -0.45", "H 1.56 -0.90 0.04", "H -0.01 -1.82 0.56"]}, "run_times": ["r²SCAN+rVV10 relaxations of the perfect sheet's unit in VASP, at eight lattice constants (2 atoms): 292 s on 8 vCPUs (AMD EPYC).", "r²SCAN+rVV10 relaxation in VASP, with any trials of other spin states, 11 runs (72 to 73 atoms): 612 to 20,514 s each on 16 vCPUs (AMD EPYC, Intel Xeon).", "a search for resting places and paths, by the learned potential PET-MAD-S 1.6 (73 atoms): 1,755 s on 8 vCPUs (AMD EPYC).", "r²SCAN+rVV10 relaxation of one image across its path, in VASP, 26 runs (73 atoms): 798 to 3,302 s each on 16 vCPUs (AMD EPYC, Intel Xeon).", "r²SCAN+rVV10 search for a saddle in VASP, which didn't settle (73 atoms): 6,699 s on 16 vCPUs (Intel Xeon).", "r²SCAN+rVV10 search for a saddle in VASP, with the guest's vibrations and any trials of other spin states there, 2 runs (73 atoms): 5,609 to 5,641 s each on 16 vCPUs (AMD EPYC).", "single points in VASP, with any trials of other spin states, by r²SCAN+rVV10, rev-vdW-DF2, RPBE+D3(0), 3 runs (72 to 73 atoms): 2,180 to 6,432 s each on 16 vCPUs (AMD EPYC).", "single points in VASP, with any trials of other spin states, by r²SCAN+rVV10, HSE06+D3(BJ), 3 runs (72 to 73 atoms): 1,112 to 4,221 s each on 32 vCPUs (AMD EPYC, Intel Xeon).", "single points in VASP, with any trials of other spin states, by r²SCAN+rVV10 (72 atoms): 1,448 s on 16 vCPUs (AMD EPYC).", "the guest's vibrations by finite differences, in r²SCAN+rVV10, in VASP (73 atoms): 633 s on 16 vCPUs (Intel Xeon).", "single points in VASP, with any trials of other spin states, by r²SCAN+rVV10, rev-vdW-DF2, RPBE+D3(0) (1 atoms): 511 s on 8 vCPUs (AMD EPYC).", "single points in VASP, with any trials of other spin states, by r²SCAN+rVV10, HSE06+D3(BJ) (1 atoms): 389 s on 8 vCPUs (AMD EPYC).", "single points in VASP, with any trials of other spin states, by r²SCAN+rVV10 (1 atoms): 141 s on 8 vCPUs (AMD EPYC)."]}